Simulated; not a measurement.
{"formula": "CdAtBr", "space_group": "P2_1/m", "property": "relaxed structure and formation energy", "method": {"name": "r²SCAN+rVV10", "program": "our DFT code", "known_error": "On layered crystals in our tests, it missed measured formation enthalpies by 0.08 eV per atom and volumes by 1.9% on average."}, "notes": ["A learned potential took the relaxation's first steps, and DFT finished it. No distortion of lower symmetry was looked for, except any that an order of spins or orbitals brings, so the crystal may be unstable against one.", "The values with spin–orbit coupling rest on a further run, with no atom moved. All the others leave it out. In our tests on six compounds, our DFT code and VASP differed by 0.01 eV per atom on average in the coupling's effect on the formation energy.", "The hull is built from a list of measured and predicted phases of these elements, in the same method. Most of those were relaxed by a learned potential and then loosely by DFT, which in a few left the potential's cell as it was.", "Nearly all the compounds of At from which the hull is built are copies of like elements' compounds, so a missing competing phase is likelier than usual.", "Spin–orbit coupling, left out unless a result names it, is strong in At. In our r²SCAN tests it raised four astatides' formation energies by 0.2 eV per At atom, lowered KAtF₄'s by as much, and narrowed the astatides' gaps by up to 0.9 eV.", "Astatine has no stable isotope, so this crystal is radioactive.", "The gap in r²SCAN+rVV10 is typically 20 to 30% too narrow, by our tests.", "With spin–orbit coupling a gap in r²SCAN+rVV10 is usually too narrow, so it needn't be nearer the real one than the gap without."], "structure": {"cell": {"a": 7.157, "b": 4.195, "c": 6.904, "beta": 93.48}, "sites": [["Cd", "2e", 0.2465, 0.25, 0.0063], ["At", "2e", 0.6007, 0.25, 0.2663], ["Br", "2e", 0.908, 0.25, 0.7792]], "relaxed_in": "r²SCAN+rVV10", "before_relaxation": {"source": "a guess, made by putting other elements into another crystal's structure, with its cell estimated from like compounds, by learned potentials and a fit to DFT's volumes", "space_group": "P2_1/m", "cell": {"a": 7.232, "b": 4.212, "c": 7.325, "beta": 93.04}, "sites": [["Cd", "2e", 0.2423, 0.25, 0.004], ["At", "2e", 0.5954, 0.25, 0.2521], ["Br", "2e", 0.906, 0.25, 0.7921]]}}, "values": {"formation_energy_eV_per_atom": -0.77, "energy_above_hull_meV_per_atom": 14, "band_gap_eV": 1.97, "gap_is_direct": false, "least_direct_gap_eV": 2.05, "density_g_per_cm3": 6.46, "volume_Å3_per_atom": 34.49, "magnetic_order": "none", "formation_energy_with_spin_orbit_eV_per_atom": -0.72, "band_gap_with_spin_orbit_eV": 1.35, "least_direct_gap_with_spin_orbit_eV": 1.49, "dimensions_of_bonding": 2, "is_polar": false, "nearest_neighbours_Å": {"Cd–Br": 2.8, "Cd–At": 3.02}, "neighbours": {"Cd": "3 Br (1 at 2.80 and 2 at 2.83 Å) and 3 At (1 at 3.02 and 2 at 3.06 Å) [CdBr₃At₃ octahedron, angles 86 to 96°]", "At": "3 Cd (1 at 3.02 and 2 at 3.06 Å)", "Br": "3 Cd (1 at 2.80 and 2 at 2.83 Å)"}, "lowest_mixture_of_other_formulas": [{"formula": "CdAt2", "space_group": "R-3m", "share_of_atoms": 0.5, "formation_energy_eV_per_atom": -0.52, "structure_is_by_analogy": true}, {"formula": "CdBr2", "space_group": "P6_3mc", "share_of_atoms": 0.5, "formation_energy_eV_per_atom": -1.048, "structure_is_from": "the Materials Project"}], "energy_above_that_mixture_meV_per_atom": 14}, "notes_on_the_results": {"notes": ["Through its 3 Br, Cd shares edges with 2 Cd, and corners with 2 Cd (Cd–Br–Cd 96°). That count leaves out At.", "The strongest bonds, judged by their lengths, form layers, and the shortest contact between those is At–Br at 4.05 Å.", "The formation energy is relative to hcp Cd, solid At₂ (a calculated form, as the solid has never been made) and solid Br₂.", "Another structure of this formula, one built by analogy with a form of CdIBr, in space group R3m, lies 15 meV per atom above the crystal.", "The relaxed crystal is itself among the listed phases, one built by analogy with a form of CdIBr.", "No moments survive from a start with parallel spins.", "The band gap is indirect, from the zone-boundary point k = (0.5, 0, 0) to Γ. The least direct gap lies at Γ. Here k is in the reciprocal axes of the conventional cell."]}, "run_times": {"relaxation_and_ground_state": ["The learned potential PET-MAD, first guess at the structure, which DFT may not use (6 atoms): 18 s on 4 vCPUs (Intel Xeon).", "Our DFT code, r²SCAN+rVV10 single point, 2 runs (6 atoms): 13 s (32 k-points) and 39 s (48 k-points, spin-polarised) on 4 vCPUs (Intel Xeon).", "Our DFT code, r²SCAN+rVV10 relaxation (6 atoms, 48 k-points, 26 steps): 4.9 min on 4 vCPUs (Intel Xeon).", "Our DFT code, r²SCAN+rVV10 relaxation (6 atoms, 192 k-points, 4 steps): 36 s on 16 vCPUs (Intel Xeon).", "Our DFT code, r²SCAN+rVV10 single point with band energies, 2 runs (6 atoms, 48 k-points): 16 s (bands at 10 k-points) and 33 s (bands at 100 k-points) on 4 vCPUs (Intel Xeon).", "Our DFT code, r²SCAN+rVV10+SOC single point with band energies, 2 runs (6 atoms, 32 k-points): 19 s (bands at 10 k-points) and 85 s (with a search for the band edges over many further k-points) on 16 vCPUs (Intel Xeon).", "Together these used 65 vCPU-minutes."]}}